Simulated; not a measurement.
{"formula": "LaMgIr", "space_group": "P-62m", "property": "Mössbauer parameters", "of": {"nucleus": "193Ir"}, "method": {"name": "r²SCAN", "program": "dft", "known_error": "These runs use's own PAW data, which differ from the ground state's."}, "notes": ["Spin–orbit coupling is left out, which can move the gradients at and beside Ir. In our tests it moved some heavy elements' by next to nothing, and Bi's in Bi₂Se₃ by over half."], "caution": "Some of these results are doubtful; see the notes after them.", "values": {"sites": {"Ir1": {"isomer_shift_mm_per_s": 1.64, "quadrupole_splitting_mm_per_s": -0.19}, "Ir2": {"isomer_shift_mm_per_s": 2.38, "quadrupole_splitting_mm_per_s": 2.56, "Vzz_1e21_V_per_m2": 16.6, "asymmetry": 0, "Vzz_axis": "along c"}}, "mean_isomer_shift_mm_per_s": 2.13}, "structure": {"cell": {"a": 7.462, "c": 4.191}, "sites": [["La", "3f", 0.4146, 0, 0], ["Mg", "3g", 0.764, 0, 0.5], ["Ir", "1a", 0, 0, 0], ["Ir", "2d", "1/3", "2/3", 0.5]], "relaxed_in": "r²SCAN", "starting_structure": "a calculated one from the Open Quantum Materials Database"}, "ground_state": {"method": "r²SCAN", "program": "dft", "energy_above_hull_meV_per_atom": 11, "magnetic_order": "none"}, "notes_on_the_results": {"notes": ["The parameters are for atoms at rest. Velocities are for the γ ray of 73 keV. The splitting has the sign of eQVzz, for the ground level's tabulated quadrupole moment Q of +751 mb (Stone, IAEA, INDC(NDS)-0833, 2021). A site's number counts its element's sites in the structure's order.", "At Ir1, a coarser mesh of k-points changes the quadrupole splitting by 0.10 mm/s.", "So its gradient, in 10²¹ V/m², isn't given as a value: Vzz = −1.22 along c and η = 0.", "By Löwdin's projections in the DFT code, Ir1's d orbitals hold 8.57 electrons, and dxy + dx²−y² − (dxz + dyz)/2 − dz² is −0.09, with z along the axis of Vzz; Ir2's d orbitals hold 8.32 electrons, and dxy + dx²−y² − (dxz + dyz)/2 − dz² is +0.02, with z along the axis of Vzz. These counts move charge from anions to cations, so they compare only between sites with like neighbours, and to about 0.03 electron. A positive imbalance makes Vzz more positive, but uneven p orbitals, which aren't counted, often outweigh it.", "The isomer shift is against Ir metal, from the density at the nucleus by a straight line that is fitted to the measured shifts of 7 sites. So few sites make the known error itself unsure, and five of them are complex ions, which we calculated in salts of our own choice.", "The remaining notes are on the crystal's structure and ground state.", "The crystal lies 11 meV per atom above another structure of this formula, one built by analogy with a form of LaMgRh, in space group Pnma."]}, "run_times": {"this_property": ["r²SCAN single point with electric field gradients (9 atoms, 2,420 k-points): 4.2 min on 4 vCPUs (Intel Xeon).", "r²SCAN single point with electric field gradients on a coarser k-mesh as a check (9 atoms, 1,215 k-points): 73 s on 4 vCPUs (Intel Xeon).", "r²SCAN single point (9 atoms, 588 k-points): 52 s on 4 vCPUs (Intel Xeon).", "Together these used 25 vCPU-minutes."]}}